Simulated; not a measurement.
{"formula": "Ba2Pd6GeB", "space_group": "R-3m", "property": "electric field gradients and quadrupole couplings", "method": {"name": "r²SCAN", "program": "our DFT code", "known_error": "In our tests on 74 crystals, 83 quadrupole couplings of various elements lay typically 10% from the measured ones, and within 25% four times in five, though small ones can be far off."}, "notes": ["The gradients are for atoms at rest. Vzz is the tensor's principal value of largest size. A coupling is the size of eQVzz/h, for the isotope's tabulated quadrupole moment Q (Stone, IAEA, INDC(NDS)-0833, 2021).", "The gradient at Pd is what is left of large parts that cancel. In our repeats of gradients over 0.3 × 10²¹ V/m² that passed our other checks, our DFT code's and VASP's sizes differed by over a quarter at 3 of 36 sites of Pd and 12 of 55 of Pt."], "caution": "Some of these results are doubtful; see the notes after them.", "structure": {"cell": {"a": 6.034, "c": 18.497}, "sites": [["Ba", "6c", 0, 0, 0.2798], ["Pd", "18h", 0.1555, 0.8445, 0.1091], ["Ge", "3a", 0, 0, 0], ["B", "3b", 0, 0, 0.5]], "relaxed_in": "r²SCAN", "starting_structure": "a calculated one from the Alexandria database"}, "values": {"sites": {"Ba": {"Vzz_1e21_V_per_m2": -2.73, "asymmetry": 0.0, "isotope": "137Ba", "quadrupole_coupling_size_MHz": 15.6, "highest_NQR_line_MHz": 7.79}, "Pd": {"Vzz_1e21_V_per_m2": -6.87, "asymmetry": 0.25, "isotope": "105Pd", "quadrupole_coupling_size_MHz": 110, "highest_NQR_line_MHz": 32.5}, "Ge": {"Vzz_1e21_V_per_m2": -11.9, "asymmetry": 0.0, "isotope": "73Ge", "quadrupole_coupling_size_MHz": 56.6, "highest_NQR_line_MHz": 9.43}, "B": {"Vzz_1e21_V_per_m2": 0.25, "asymmetry": 0.0, "Vzz_axis": "along c", "isotope": "11B", "quadrupole_coupling_size_MHz": 0.243, "highest_NQR_line_MHz": 0.121}}}, "ground_state": {"method": "r²SCAN", "program": "our DFT code", "energy_above_hull_meV_per_atom": 39, "magnetic_order": "none"}, "notes_on_the_results": {"notes": ["By Löwdin's projections, B's p orbital along the axis of Vzz holds 0.85 electrons, and the two across it 0.87 each on average. These counts move charge from anions to cations, so they compare only between sites with like neighbours, and to about 0.03 electron. In our tests an imbalance of under 0.2 electron followed the gradient poorly.", "At Ba, Pd and Ge, a coarser mesh of k-points may change the gradient by up to a quarter, or by 0.04 × 10²¹ V/m² where it is small."]}, "run_times": {"this_property": ["Our DFT code, r²SCAN single point with electric field gradients, 2 runs (10 atoms): 12 s (2,646 k-points) and 14 s (11×11×11 k-mesh) on 16 vCPUs (AMD EPYC).", "Our DFT code, r²SCAN single point (10 atoms, 448 k-points): 26 s on 4 vCPUs (AMD EPYC).", "Together these used 8.7 vCPU-minutes."]}}